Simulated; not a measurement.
{"formula": "BeO", "space_group": "P6_3mc", "property": "sound speeds, the Debye temperature, and rough estimates of the thermal conductivity", "method": {"name": "Christoffel's equation for sound, starting from the crystal as relaxed in rVV10", "program": "VASP 6.6.1", "run_in": "rVV10", "by_quantity": ["Debye temperature, longitudinal speed of sound, transverse speed of sound: rVV10, from the elastic constants"], "in_general": "The elastic constants, from strained cells in the ground state's own method, give the speeds and the Debye temperature. Cahill's model gives the conductivity of a glass, and Slack's formula a rough one for the crystal, with no scattering calculated and the anharmonicity guessed from Poisson's ratio. In our test on 51 measured crystals, with r²SCAN's elastic constants, Slack's was typically off by a factor of 2.6, either way. The ground state's own program gives the stresses. Our own scripts fit the elastic constants to them, and apply the published formulas."}, "structure": {"cell": {"a": 2.72, "c": 4.421}, "sites": [["Be", "2b", "1/3", "2/3", 0], ["O", "2b", "1/3", "2/3", 0.3775]], "relaxed_in": "rVV10", "starting_structure": "a measured one from the Crystallography Open Database"}, "values": {"longitudinal_sound_speed_of_a_polycrystal_in_km/s": 11.93, "shear_sound_speed_of_a_polycrystal_in_km/s": 7.28, "Debye_mean_of_the_sound_speeds_in_km/s": 8.03, "highest_sound_speed_in_any_direction_in_km/s": 12.63, "lowest_sound_speed_in_any_direction_in_km/s": 6.85, "acoustic_impedance_of_a_polycrystal_in_MRayl": 35.0, "Debye_temperature_from_the_elastic_constants_in_K": 1245, "least_lattice_thermal_conductivity_at_300_K_by_Cahill's_model_in_W/(m_K)": 1.93, "lattice_thermal_conductivity_at_300_K_by_Slack's_formula_in_W/(m_K)": 119.7}, "notes_on_the_results": {"notes": ["Sound, from the elastic constants by VASP's rVV10: in a polycrystal 11.93 km/s lengthwise and 7.28 in shear, from a bulk modulus of 210 GPa, a shear modulus of 155 GPa and a density of 2.93 g/cm³. Its acoustic impedance is 35.0 MRayl.", "The three waves' speeds in km/s are 12.13, 7.33 and 6.85 along a; 12.63, 6.85 and 6.85 along c. Over all directions they range from 6.85 to 12.63.", "Debye temperature: 1245 K, from a mean speed of 8.03 km/s, which is over the single crystal's directions and weights the slowest waves most.", "Cahill's model gives 1.93 W/(m K) at 300 K for the conductivity that its lattice would have as a glass, which is roughly the least that it could have.", "Slack's formula gives 120 W/(m K) at 300 K, for 4 atoms in the primitive cell and a Grüneisen parameter of 1.30, which is only guessed from Poisson's ratio, 0.20. No scattering of phonons was calculated."]}, "run_times": {"this_calculation": ["The learned potential PET-OMat, finite-difference Hessian to precondition DFT's relaxation, 4 runs (4 atoms): 8 to 10 s each on 4 vCPUs (AMD EPYC), summing to 36 s.", "VASP, rVV10 relaxation in a fixed cell for the elastic constants, 4 runs (4 atoms, 847 k-points): from 14 s (2 steps) to 46 s (3 steps) on 16 vCPUs (AMD EPYC), summing to 1.7 min.", "Together these used 30 vCPU-minutes."]}}